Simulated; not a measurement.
{"formula": "LaNi4Ga", "space_group": "P-6m2", "property": "relaxed structure and formation energy", "method": {"name": "r²SCAN", "program": "dft", "known_error": "On alloys and other crystals with few anions or none in our tests, it missed measured formation enthalpies by 0.05 eV per atom and volumes by 1.5% on average. Its competing phases and elements may have used any of our builds. Put on one zero, their energies agreed within 0.13 meV per atom in nine of ten, but about one magnetic run in fifty ended in another state."}, "notes": ["A learned potential took the relaxation's first steps, and DFT finished it. No distortion of lower symmetry was looked for, except any that an order of spins or orbitals brings, so the crystal may be unstable against one.", "The hull is built from a list of measured and predicted phases of these elements, in the same method. Most of those were relaxed by a learned potential and then loosely by DFT, which in a few left the potential's cell as it was.", "In our tests the cohesive energies of 22 transition metals missed by 0.4 eV per atom on average, and a compound carries its elements' errors in proportion.", "The states at the Fermi level are averaged over about 0.1 eV.", "A label such as Ni1 counts that element's sites, in the structure's order.", "The formation energy is relative to double hcp La, ferromagnetic fcc Ni and α-Ga.", "The relaxed crystal is itself among the listed phases, one from the Materials Project."], "structure": {"cell": {"a": 5.151, "c": 3.842}, "sites": [["La", "1a", 0, 0, 0], ["Ni", "1c", "1/3", "2/3", 0], ["Ni", "3k", 0.4967, 0.5033, 0.5], ["Ga", "1e", "2/3", "1/3", 0]], "relaxed_in": "r²SCAN", "before_relaxation": {"source": "a calculated one from the Materials Project", "space_group": "P-6m2", "cell": {"a": 5.149, "c": 3.839}, "sites": [["La", "1a", 0, 0, 0], ["Ni", "1c", "1/3", "2/3", 0], ["Ni", "3k", 0.4968, 0.5032, 0.5], ["Ga", "1e", "2/3", "1/3", 0]]}}, "values": {"formation_energy_eV_per_atom": -0.373, "energy_above_hull_meV_per_atom": 35, "cohesive_energy_eV_per_atom": 4.6, "band_gap_eV": 0.0, "states_at_fermi_level_per_eV_per_atom": 0.56, "unenhanced_sommerfeld_coefficient_mJ_per_K2_per_mol_of_atoms": 1.33, "density_g_per_cm3": 8.34, "volume_Å3_per_atom": 14.71, "magnetic_order": "none", "dimensions_of_bonding": 3, "is_polar": false, "nearest_neighbours_Å": {"Ni–Ni": 2.41, "Ni–Ga": 2.45, "La–Ga": 2.97}, "neighbours": {"La": "3 Ga at 2.97 Å, 15 Ni (3 at 2.97 and 12 at 3.21 Å) and 2 La at 3.84 Å", "Ni1": "6 Ni at 2.41 Å, 3 La at 2.97 Å and 3 Ga at 2.97 Å", "Ni2": "6 Ni (2 at 2.41, 2 at 2.52 and 2 at 2.63 Å), 2 Ga at 2.45 Å and 4 La at 3.21 Å [icosahedron]", "Ga": "9 Ni (6 at 2.45 and 3 at 2.97 Å) and 3 La at 2.97 Å"}, "shortest_distances_of_other_pairs_Å": {"Ga–Ga": 3.84}, "lowest_mixture_of_other_formulas": [{"formula": "La2Ni9Ga", "space_group": "Cmmm", "share_of_atoms": 0.667, "formation_energy_eV_per_atom": -0.316, "structure_is_by_analogy": true}, {"formula": "LaNi3Ga2", "space_group": "P-62m", "share_of_atoms": 0.333, "formation_energy_eV_per_atom": -0.503, "structure_is_from": "the Materials Project"}], "energy_above_that_mixture_meV_per_atom": 5}, "notes_on_the_results": {"notes": ["The crystal lies 35 meV per atom above another structure of this formula, one built by analogy with a form of CeNi₄Ga, in space group Cmmm. That structure has a formation energy of −0.408 eV per atom and 14.6 Å³ per atom, and is listed with 6 atoms in its primitive cell. On its own mesh of k-points, that structure's gap is zero in r²SCAN.", "No lower state came from starting with parallel spins."]}, "run_times": {"relaxation_and_ground_state": ["r²SCAN single point, 5 runs (6 atoms): from 8 s (441 k-points, light settings) to 26 s (1,300 k-points) on 4 vCPUs, summing to 79 s.", "r²SCAN relaxation, 2 runs (6 atoms): 9 s (490 k-points, 6 steps) and 17 s (1,300 k-points, 4 steps) on 4 vCPUs (AMD EPYC 9R45).", "r²SCAN single point with band energies (6 atoms, 640 k-points, bands at 213 k-points): 14 s on 4 vCPUs (Intel Xeon 6975P-C).", "Together these used 7.9 vCPU-minutes."]}}